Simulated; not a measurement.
{"formula": "TlDySe2", "space_group": "R-3m", "property": "point defect", "of": {"defect": "Dy on Tl's site"}, "method": {"name": "r²SCAN+rVV10 supercell at one k-point, searched from several starting structures in PBEsol, corrected for its size, and set against HSE06's band edges, with the 4f electrons of Dy held in the core, as many as Dy³⁺ has", "program": "VASP 6.6.1, with our DFT code for the band edges and the permittivity, and pydefect 0.10.1 for the correction", "known_error": "This sort of defect wasn't checked systematically, but donors' levels deeper than 0.1 eV were 0.4 eV from measured ones on average, and anion vacancies' 0.6 eV; any level at which the 4f shell of Dy gains or loses an electron is missing, and so is any charge that needs one; formation energies were 0.5 eV off for Schottky and Frenkel pairs, nearly all in halides, and a like calculation of neutral oxygen vacancies was 0.8 eV off."}, "notes": ["Charges from +2 to 0 were calculated, in a supercell of 48 atoms whose images lie 11.5 Å apart. There, at one mean-value k-point, away from Γ, VASP relaxed ten defect structures with PBEsol, and then, with r²SCAN+rVV10, the best at each charge that the defect held. A relaxation stops, often at its first step in the second functional, once it is predicted to gain under 4 meV more in the first or 8 meV in the second, and that gain is counted. One that runs out of steps may have up to 50 meV left. The size correction (after Kumagai and Oba) uses a static permittivity of 19 to 25 by axis.", "The remaining notes are on the crystal's structure and ground state.", "Dy is calculated as trivalent, with its 4f electrons held in the core, so their moment and levels are left out. Its PAW file is pslibrary's, regenerated with an added f projector that was set by agreement with VASP.", "The gap in r²SCAN+rVV10 is typically 20 to 30% too narrow, by our tests.", "The ground state's values with spin–orbit coupling are our DFT code's without it, plus the changes that VASP finds in r²SCAN, since our DFT code can't add it with our PAW files that hold 4f electrons in the core."], "caution": "Some of these results are doubtful; see the notes after them.", "values": {"host_band_gap_eV": 1.7, "stable_charges": [2, 1, 0], "further_charges_may_be_stable": true, "transition_levels": [{"charges": "+2/+1", "above_valence_band_eV": 1.34, "below_conduction_band_eV": 0.36}, {"charges": "+1/0", "above_valence_band_eV": 1.53, "below_conduction_band_eV": 0.17}], "formation_energy_with_fermi_level_at_valence_band_top_eV": {"+2": -0.06, "+1": 1.27, "0": 2.81}, "formation_energy_with_fermi_level_in_mid_gap_eV": 1.64, "growth_for_these_energies": {"favours_the_defect": "most", "chemical_potentials_from_elements_at_0_K_eV": {"Dy": -2.7, "Tl": 0.0}, "in_equilibrium_with": ["elemental Tl", "solid Dy₂Se₃ from the Materials Project"]}, "opposite_growth": {"chemical_potentials_from_elements_at_0_K_eV": {"Dy": -5.5, "Tl": -0.55}, "in_equilibrium_with": ["solid TlSe from the Materials Project"], "adds_to_formation_energy_eV": 2.25}, "unpaired_electrons_outside_4f_shells": {"+2": 0, "+1": 1, "0": 0}}, "structure": {"cell": {"a": 4.127, "c": 23.085}, "sites": [["Tl", "3a", 0, 0, 0], ["Dy", "3b", 0, 0, 0.5], ["Se", "6c", 0, 0, 0.2353]], "relaxed_in": "r²SCAN+rVV10", "starting_structure": "a calculated one from the Materials Project"}, "ground_state": {"method": "r²SCAN+rVV10", "program": "our DFT code", "energy_above_hull_meV_per_atom": 0, "magnetic_order_without_4f_moments": "none"}, "notes_on_the_results": {"notes": ["Aligned by the mean electrostatic potential, HSE06's valence-band top lies 0.10 eV below r²SCAN+rVV10's, and its conduction-band bottom 0.16 eV above r²SCAN+rVV10's, whose gap is 1.44 eV with the supercell's settings. These values leave out spin–orbit coupling, which narrows the ground state's gap by 0.09 eV. The 4f electrons of Dy are held in the core, so any band edge, level or trapping that they would bring is left out. Unless it is said below, a deep level stays put while those edges move, so its depth changes by that edge's shift.", "At a charge of +1 and 0 the electron has a wide orbital made of the band's own states, so that electron's energy is counted from the conduction-band bottom, and moves with it from r²SCAN to HSE06.", "At a charge of +2, it has 6 Se at 2.99 Å, where Tl had 6 Se at 3.29 Å. At a charge of +1, with one unpaired electron, it has 6 Se at 2.99 to 3.02 Å, where Tl had 6 Se at 3.29 Å. At a charge of 0, it has 6 Se at 2.98 to 3.03 Å, where Tl had 6 Se at 3.29 Å.", "The following capture's numbers are only for information, and aren't settled, since a carrier has a wide orbital, which so small a cell confines. At a charge of +1 the defect can capture a hole from the valence-band top, which frees 1.34 eV. The atoms then move, by 1.1 amu^½ Å in mass-weighted distance, and give 0.15 eV to phonons, so the emission peaks at 1.19 eV. Of that relaxation, 0.12 eV is the correction for the cell's size, mostly for the ions' polarisation beyond it. The motion and its forces are only those within the cell. They relax too little within the cell for the phonons' energy to be told from noise, but by a classical estimate the band is 0.21 eV wide at half its height at 300 K. As it came, that energy is 16 meV, for a Huang–Rhys factor of 9.4, which is only for information. The two states' parabolas cross 2.3 eV up, which is the classical barrier to capture without light. Any error in HSE06's gap passes into these energies.", "No run was made at a negative charge, since the search stops where PBEsol shows no level of the defect's own for more electrons, so such a state isn't ruled out.", "With the Fermi level less than 0.03 eV above the valence-band top its energy is below zero, so it would form until it had pushed the Fermi level back.", "The charge +1 is stable by only 0.10 eV, which is within this method's error, so it may not be stable at all. Only the nearest neighbours are listed, so longer bonds may be left out."]}, "run_times": {"this_property": ["Our DFT code, r²SCAN single point, 2 runs (4 atoms): 5 s (100 k-points) and 6 s (392 k-points) on 4 vCPUs (AMD EPYC).", "Our DFT code, r²SCAN single point with band energies, 4 runs (4 atoms): from 5 s (100 k-points, bands at 26 k-points) to 7 s (196 k-points, bands at 4 k-points) on 4 vCPUs, summing to 23 s.", "Our DFT code, HSE06 single point with band energies (4 atoms, 196 k-points, bands at 3 k-points): 51 s on 16 vCPUs (Intel Xeon).", "Our DFT code, r²SCAN DFPT Γ-point phonons, permittivity and Born charges with their ground state (4 atoms, 196 k-points, 256-point k-mesh for the field's response in a reduced basis, 2,376-point k-mesh for the sum of the electric susceptibility): 2.6 min on 16 vCPUs (Intel Xeon).", "pydefect, finite-size charge corrections, 10 runs: 2 to 4 s each on 4 vCPUs, summing to 22 s.", "Its runs, timed or not, include those on the perfect crystal, and any on an element, but not those behind its hull of competing phases."]}}